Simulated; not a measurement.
{"formula": "ZrO2", "space_group": "Pbca", "property": "point defect", "of": {"defect": "Nb on Zr's site"}, "method": {"name": "r²SCAN supercell at one k-point, searched from several starting structures in PBEsol, relaxed in VASP, given its energies by single points in our DFT code, corrected for its size, and set against HSE06's band edges", "program": "VASP 6.6.1 for the supercells' structures, with our DFT code for their energies, our DFT code for the band edges and the permittivity, and pydefect 0.10.1 for the correction", "known_error": "Twenty donors' levels were 0.15 eV from measured ones on average, but the seven deeper than 0.1 eV were 0.4 off and the worst 1.4; formation energies were 0.5 eV off for Schottky and Frenkel pairs, nearly all in halides, and a like calculation of neutral oxygen vacancies was 0.8 eV off. All those tests but the oxygen vacancies' had VASP's energies for the supercells, and not our DFT code's. The cells weren't relaxed again in our DFT code, which would usually change the energies only slightly. A capture's relaxation and emission peak are more sensitive to that."}, "notes": ["Charges from +1 to −1 were calculated, in a supercell of 96 atoms whose images lie 10.5 Å apart. There, at one mean-value k-point, away from Γ, VASP relaxed eleven defect structures with PBEsol, and then, with r²SCAN, the best at each charge that the defect held. A relaxation stops, often at its first step in the second functional, once it is predicted to gain under 4 meV more in the first or 8 meV in the second, and that gain is counted. One that runs out of steps may have up to 50 meV left. The size correction (after Kumagai and Oba) uses a static permittivity of 22 to 28 by axis.", "Where Nb has a partly filled d or f shell, its levels are less sure, since r²SCAN misplaces such a shell.", "Each charge's spin was chosen at a k-point that splits degenerate levels, and in PBEsol unless another came close there, so a higher one may be the true one. Only the nearest neighbours are listed, so longer bonds may be left out. HSE06 often makes so wide a gap too narrow, by a few tenths of an eV or, in the widest, by over 2 eV, so levels may lie further from one edge or both than is given, and one just inside the true gap may be missed. The edges' error also passes into the formation energies of charged states, and of those with a shallow or localised carrier.", "The remaining notes are on the crystal's structure and ground state.", "The gap in r²SCAN is typically 20 to 30% too narrow, by our tests."], "caution": "Some of these results are doubtful; see the notes after them.", "values": {"host_band_gap_eV": 5.38, "stable_charges": [1, 0, -1], "transition_levels": [{"charges": "+1/0", "above_valence_band_eV": 4.07, "below_conduction_band_eV": 1.31}, {"charges": "0/-1", "above_valence_band_eV": 4.45, "below_conduction_band_eV": 0.93}], "formation_energy_with_fermi_level_at_valence_band_top_eV": {"+1": -3.52, "0": 0.54, "-1": 4.99}, "formation_energy_with_fermi_level_in_mid_gap_eV": -0.83, "growth_for_these_energies": {"favours_the_defect": "most", "chemical_potentials_from_elements_at_0_K_eV": {"Nb": -1.34, "Zr": -4.14}, "in_equilibrium_with": ["solid NbO₂ from the Materials Project"]}, "unpaired_electrons": {"+1": 0, "0": 1, "-1": 2}, "capture_of_a_carrier": {"charge_before": 0, "captures": "hole", "zero_phonon_line_eV": 4.07, "relaxation_energy_eV": 0.84, "mean_phonon_energy_meV": 76, "huang_rhys_factor": 11.0, "classical_barrier_to_nonradiative_capture_eV": 3.11, "emission_peak_if_radiative_eV": 3.23, "emission_width_at_300_K_eV": 0.63}}, "structure": {"cell": {"a": 5.099, "b": 10.092, "c": 5.27}, "sites": [["Zr", "8c", 0.247, 0.1156, 0.0342], ["O", "8c", 0.0021, 0.0222, 0.7388], ["O", "8c", 0.1277, 0.7104, 0.3742]], "relaxed_in": "r²SCAN", "starting_structure": "a calculated one from the Materials Project"}, "ground_state": {"method": "r²SCAN", "program": "our DFT code", "energy_above_hull_meV_per_atom": 13, "magnetic_order": "none"}, "notes_on_the_results": {"notes": ["Aligned by the mean electrostatic potential, HSE06's valence-band top lies 0.73 eV below r²SCAN's, and its conduction-band bottom 0.37 eV above r²SCAN's, whose gap is 4.27 eV with the supercell's settings. Unless it is said below, a deep level stays put while those edges move, so its depth changes by that edge's shift.", "The formation energies and levels are from single points in our DFT code with r²SCAN, at the same k-point, on the structures that VASP relaxed: the perfect cell's and the defect's at charges of +1, 0 and −1. The elements' energies are our DFT code's too, as the chemical potentials are. The structures, the spins, the orbitals that decide which states count and the relaxation that follows a capture are VASP's. So are r²SCAN's own gap and band edges above, and the energy by which the perfect crystal traps a carrier, which therefore compares only roughly with the energies here.", "At a charge of +1, it has 7 O at 1.93 to 2.19 Å, where Zr had 7 O at 2.05 to 2.23 Å. At a charge of 0, with one unpaired electron and 89% of the atoms' spin on one Nb, it has 7 O at 2.06 to 2.22 Å, where Zr had 7 O at 2.05 to 2.23 Å. At a charge of −1, with two unpaired electrons and 86% of the atoms' spin on one Nb, it has 7 O at 2.14 to 2.25 Å, where Zr had 7 O at 2.05 to 2.23 Å.", "Lower forms of this crystal don't count as competing phases. So where a listed phase is only such a form with defects in it, as judged by its atoms' distances to their neighbours, its energy is raised by this crystal's height above that form.", "At a charge of 0 the defect can capture a hole from the valence-band top, which frees 4.07 eV. The atoms then move, by 1.3 amu^½ Å in mass-weighted distance, and give 0.84 eV to phonons, so the emission peaks at 3.23 eV. Of that relaxation, 0.30 eV is the correction for the cell's size, mostly for the ions' polarisation beyond it. The motion and its forces are only those within the cell. By the forces that set off that motion, the phonons' mean energy is 76 meV, and so the Huang–Rhys factor is 11. That makes the band 0.59 eV wide at half its height in the cold, and 0.63 eV at 300 K. The two states' parabolas cross 3.1 eV up, which is the classical barrier to capture without light. Any error in HSE06's gap passes into these energies. Stiff modes rule the phonons' mean energy, so the Huang–Rhys factor is a lower bound. This isn't the light of a transition within Nb's own d or f shells, which wasn't calculated. The hole is taken from its band's edge, though by this method it first traps itself in this crystal, by 0.59 eV, which would lower the zero-phonon line by as much. In our tests in GaN, this method's emission peaks were 0.15 to 0.9 eV too low.", "O₂ is taken as no richer than at 1000 K and 1 bar, and all else is at 0 K. With the Fermi level less than 3.52 eV above the valence-band top, or less than 0.39 eV below the conduction-band bottom, its energy is below zero, so it would form until it had pushed the Fermi level back.", "The remaining notes are on the crystal's structure and ground state.", "The crystal lies 13 meV per atom above another structure of this formula, a measured one (COD 2300296) in space group P2_1/c."]}, "run_times": {"this_property": ["Our DFT code, r²SCAN single point (24 atoms, 48 k-points): 15 s on 4 vCPUs (AMD EPYC).", "Our DFT code, HSE06 single point with band energies (24 atoms, 18 k-points, bands at 3 k-points): 66 s on 16 vCPUs (AMD EPYC).", "Our DFT code, r²SCAN single point with band energies (24 atoms, 64 k-points, bands at 4 k-points): 18 s on 4 vCPUs (AMD EPYC).", "Our DFT code, r²SCAN DFPT Γ-point phonons, permittivity and Born charges with their ground state (24 atoms, 48 k-points, further k-points of its own for the field's response): 71 s on 16 vCPUs (AMD EPYC).", "pydefect, finite-size charge corrections, 13 runs: 2 s each on 4 vCPUs (AMD EPYC), summing to 26 s.", "Our DFT code, r²SCAN single point, 4 runs (96 atoms, 1 k-point): from 47 s (charged cell) to 70 s (spin-polarised) on 4 vCPUs (Intel Xeon), summing to 4.0 min.", "Its runs, timed or not, include those on the perfect crystal, and any on an element, but not those behind its hull of competing phases."]}}